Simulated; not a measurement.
{"fragment": "SiH2CH3", "formula": "SiCH5", "covered_by": "(EtCp)*, 3 in the cell, or 1.9 a nm²", "abbreviations": {"EtCp": "ethylcyclopentadienyl, C7H9"}, "face": "CoSi(100)", "about": "Part of a network of reactions for the thermal atomic layer deposition of CoSi on itself. The slab was cut from the crystal at rev-vdW-DF2's lattice (a = 4.419 Å), and is 7.5 Å thick, with its lowest 50% of atoms held and Co and Si outermost. In rev-vdW-DF2 it had the lowest surface energy, by only 1 to 3%, of 29 endings of 6 low-index faces that aren't polar, each in its smallest cell, at chemical potentials midway between those of the film's equilibria with its two neighbouring solids. In rev-vdW-DF2's tests of this slab with Cl, CO and an adatom, a finer k-mesh than the energies' moved an energy of adsorption by up to 0.008 eV (0.5%), a wider cell (where the site was the same) by 0.005 eV (0.3%), and more held layers by 0.01 eV (0.7%), where the percentages are of those energies' mean size. The clean slab has no moment in rev-vdW-DF2, but r²SCAN+rVV10 has a magnetic state that is 20 meV an atom lower, which isn't used.", "method": "Plane-wave PAW DFT in our DFT code. rev-vdW-DF2 made the structures and vibrations, from starts that learned potentials proposed, and r²SCAN+rVV10, optB88-vdW and RPBE are single points on those structures. optB88-vdW is close kin to rev-vdW-DF2, so their agreement shows little. RPBE has no dispersion, so it binds large fragments too weakly, to the slab and to each other. A star marks what is adsorbed. Energies are electronic, with no zero-point energy unless they say so. PET-MAD ran with D3 dispersion. The slab is Co64Si64, with its lowest 64 atoms held, in a cell of 1.56 nm² by 25 Å, with a dipole correction. Its k-mesh is 2×2 shifted for structures and 2×2 shifted for energies, which are extrapolated from a Gaussian smearing of 0.2 eV. Each energy had a search for lower electronic states. rev-vdW-DF2's also tested for a magnet, and the other methods have spin only where it found one. In a bond or a structure the slab's atoms are marked (s) and the layer's (l), and z is from the slab's highest atom under the layer alone. Atoms count as bonded within 1.22 times the sum of their covalent radii plus 0.1 Å, and hollows of different stacking aren't told apart. Wavenumbers are with the slab held still, so by the reduced mass the stretch of a bond to one of its atoms is too low, by up to about half where that atom is much the lighter. The layer is held still too, so the stretch of a heavy atom's bond to one of its light atoms can be several times too low. The layer's copies are spectators, and whatever the equation names is added to them. Every structure has that same count, which stay whole on the slab but are arranged anew, and its energy is taken against the layer alone, as its own search arranged it, which needn't be the lowest way. What is added can squeeze the spectators into the rest of a small cell, which can cost more than on a wide face at this coverage. Only a metal atom that is added, bare or in a complex, may bond to spectators, and not if one of its ligands is their like. Any other bond to one counts as another species, and so as another step. Whether such a layer would form, or last at a process's temperature, isn't tested here.", "the_layer_alone_in_rev-vdW-DF2": {"copies_by_their_bonds": {"C to 1 Co (×2); C to 1 Si": 3}}, "known_errors": ["Against 9 binding energies of H, O and small molecules on Ru, Rh and Ir, derived from measurements, the mean absolute error was 0.33 eV (29% of the mean size) in rev-vdW-DF2, 0.49 (43%) in r²SCAN+rVV10, 0.33 (29%) in optB88-vdW and 0.29 (25%) in RPBE. In rev-vdW-DF2, all of them were too strong. RPBE's error is mostly that of NH₃ and two alkanes, which it binds too weakly or not at all. In rev-vdW-DF2, 7 differences between them of over 0.2 eV (0.61 on average) were 25% off, and 100% had the right sign. So rev-vdW-DF2 missed our pass mark (0.2 eV and 25%, with differences under 50% off and 85% right in sign). Trends between faces are barely tested. No measured case had a halogen, a precursor or a large ligand, or was on Mo or a compound.", "That check is of clean faces. Among spectators only two values were checked, water's binding among O on Ru and CO's barrier to burning among O on Rh (with 0.44 of a layer, against the measured 0.5), and the mean absolute error was 0.18 eV (20% of the mean size) in rev-vdW-DF2, 0.33 (37%) in r²SCAN+rVV10, 0.18 (21%) in optB88-vdW and 0.27 (30%) in RPBE. These are too few for a pass.", "A lower arrangement may exist. A fragment that is no step's reactant has seldom had such a start.", "Of 161 random states and tops on covered faces, a search twice as long from another seed found one lower by over 0.1 eV for 29 (18%), by 1.12 eV at most, and only a higher one for 25. It found one for 1 of the 2 that had none.", "In 14 random cases with no spin in the narrower cells, VASP's r²SCAN+rVV10 gave the saddles' heights over their two ends within 0.008 eV of this program's on average (1.0% of their mean size), and 0.04 eV at worst."], "search": "The learned potential PET-MAD relaxed 72 starts, and then 32 changes to the lowest. Some were set aside, as it bonded to a spectator (8 starts); it broke up (1 start). Another learned potential relaxed the lowest again. DFT relaxed 4 of the proposed structures.", "reaction": "CH4(g) + SiH4(g) → SiH2CH3* + 1.5 H2(g)", "its_energy_eV": {"covered": {"rev-vdW-DF2": -1.02, "r²SCAN+rVV10": -1.15, "optB88-vdW": -0.92, "RPBE": -0.27, "range": "0.88 eV, 105% of their mean size (0.23 eV without RPBE)", "signs": "agree"}, "clean": {"rev-vdW-DF2": -1.02, "r²SCAN+rVV10": -1.25, "optB88-vdW": -0.86, "RPBE": -0.24}}, "rise_from_the_clean_face_eV": {"rev-vdW-DF2": 0.0, "r²SCAN+rVV10": 0.1, "optB88-vdW": -0.06, "RPBE": -0.03, "range": "0.16 eV, of values near zero (0.16 eV without RPBE)", "signs": "differ"}, "in_rev-vdW-DF2": {"bonded": "Si to 2 Co and 2 Si; H to 1 Co", "bonded_on_the_clean_face": "Si to 2 Co and 2 Si; H to 1 Co", "bonds_to_the_slab_Å": {"Si5–Co(s)": [2.29, 2.36], "Si5–Si(s)": [2.68, 2.88], "H7–Co(s)": [1.58]}, "own_bonds_Å": {"C1–H2": 1.1, "C1–H3": 1.1, "C1–H4": 1.1, "C1–Si5": 1.9, "Si5–H6": 1.51, "Si5–H7": 1.75}, "bader_charge_e": 0.06, "bader_charges_e": {"C1": -0.69, "H2": 0.01, "H3": 0.01, "H4": 0.01, "Si5": 1.81, "H6": -0.65, "H7": -0.44}, "work_function_eV": {"the_layer_alone": 4.06, "with_it": 4.04}, "wavenumbers_cm-1": "87 115 130 191 210 297 464 622 661 686 740 890 964 1226 1389 1392 1655 2057 2924 2997 3009", "to_the_nearest_spectators_Å": ["H6–H(l) 2.29", "H7–H(l) 2.31", "H7–H(l) 4.41"], "structure_Å": "C1 0.00 0.00 2.79; H2 -0.94 -0.53 2.58; H3 -0.25 1.06 2.99; H4 0.44 -0.42 3.71; Si5 1.28 -0.12 1.39; H6 2.51 0.45 2.05; H7 1.73 -1.80 1.51; Co(s) 0.96 0.62 -0.83; Si(s) 3.13 -0.31 -0.81; Si(s) -0.68 -0.96 -0.23; Co(s) 1.56 -1.86 -0.06; H(l) 3.83 -0.19 3.81; H(l) 0.61 -3.49 2.61; H(l) 4.85 -4.86 2.16"}, "notes": ["Some of the clean face's values are from a cell of another width."], "run_times": ["a search for a fragment's layers with the learned potential PET-MAD (288 atoms): 15,707 s on 16 vCPUs (AMD EPYC).", "anneals by molecular dynamics, and relaxations with a learned potential, and not DFT (176 atoms): 137 s on one shared H100.", "relaxations with a learned potential, and not DFT, 2 runs (176 to 183 atoms): 2 to 3 s each on one shared H100.", "rev-vdW-DF2 relaxation of a slab in our DFT code, 8 runs (176 to 183 atoms): 288 to 622 s each on 16 vCPUs (AMD EPYC, Intel Xeon).", "rev-vdW-DF2 single point on a slab in our DFT code, with a search for lower electronic states, 4 runs (176 to 183 atoms): 99 to 3,667 s each on 16 vCPUs (AMD EPYC, Intel Xeon).", "a search for a fragment's poses with the learned potential PET-MAD (135 atoms): 248 s on 16 vCPUs (AMD EPYC).", "a search for a fragment's poses among spectators with the learned potential PET-MAD (183 atoms): 1,082 s on 16 vCPUs (AMD EPYC).", "r²SCAN+rVV10 single point on a slab in our DFT code, with a search for lower electronic states, 2 runs (176 to 183 atoms): 273 to 368 s each on 16 vCPUs (AMD EPYC, Intel Xeon).", "optB88-vdW single point on a slab in our DFT code, with a search for lower electronic states, 2 runs (176 to 183 atoms): 97 to 111 s each on 16 vCPUs (Intel Xeon).", "RPBE single point on a slab in our DFT code, with a search for lower electronic states, 2 runs (176 to 183 atoms): 46 to 51 s each on 16 vCPUs (AMD EPYC).", "rev-vdW-DF2 force constants of an adsorbate by finite differences in our DFT code, 2 runs (183 atoms): 602 to 1,171 s each on 16 vCPUs (AMD EPYC, Intel Xeon)."]}